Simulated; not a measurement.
{"material": "La₀.₅Y₀.₅Al₀.₇₅In₀.₂₅O₃/LaGa₀.₅Sc₀.₅O₃ on NaNbO₃(001)", "family": "junctions of perovskite oxides", "design": {"substrate": "NaNbO3", "face": "001", "first": "La0.5Y0.5Al0.75In0.25O3", "second": "LaGa0.5Sc0.5O3"}, "junction": "La₀.₅Y₀.₅Al₀.₇₅In₀.₂₅O₃/LaGa₀.₅Sc₀.₅O₃ on NaNbO₃(001)", "structure": "perovskite", "substrate": "NaNbO₃", "face": "(001)", "method": {"program": "dft", "version": "0.2.0 for most permittivities and relaxations of superlattices", "settings": "PAW at 520 eV. Each layer is relaxed in r²SCAN as a strained bulk crystal. Its band edges are those of a dielectric-dependent hybrid, which is PBE0 with its share of exact exchange set once to the inverse of the layer's electronic permittivity in r²SCAN. r²SCAN adds the shifts from a finer k-mesh and from spin–orbit coupling. The potentials at the atoms of an r²SCAN superlattice line up the two layers, whose middles are held while the interfaces relax, and the barriers are the mean of its two interfaces'."}, "check_against_measurements": {"summary": "The barrier for holes was compared with five measured junctions (Schafranek et al., 2011; Treske et al., 2015; Baniecki et al., 2017; Kim et al., 2019; Hoffmann et al., 2026), which are too few for a verdict. Two of the five are photoemission values that their authors think 0.3 and 0.4 eV too small, and two more junctions were left out since laboratories disagree. Its mean error was 0.58 eV in a value, more than the measured values' mean size of 0.34 eV, and 0.43 eV in a change between two junctions, which beats predicting no change (0.73 eV) only through one of the five. Two barriers calculated as 1.1 eV were measured as 0.16 and 0.30 eV, and one calculated as −0.54 eV as 0.15 eV. HSE06, which hadn't been chosen beforehand, did better on the same five, with 0.37 eV in a value and 0.16 eV in a change. The barrier for electrons did worse than predicting no change, with a mean error of 1.2 eV on six junctions, whose values were derived from valence offsets and gaps, or from tunnelling fits that their authors call underestimates (Kim et al., 2017 and 2019; Cho et al., 2021). Alloys and the gaps are unchecked.", "properties": {"barrier for holes": {"bar": "missed, with too few cases, an error in a change of 0.43 eV, against a bar of 0.35 and 0.73 for predicting no change, and an error in a value of 0.58 eV, against a bar of 0.17", "least_change_taken_as_resolved": "0.75 eV"}}, "failed": {"barrier for electrons": "an error in a change of 0.83 eV, against a bar of 0.13 and 0.27 for predicting no change"}}, "warnings": "An alloy is one small ordered cell, the interfaces are undoped, and the atoms don't vibrate. Whether a layer could be grown, or would relax its strain, separate or take another structure, is untested. Each bulk layer keeps a centre of inversion, so a ferroelectric is calculated unpolarised. The superlattice's free planes can polarise. In five junctions with a titanate, barring their moves in the plane changed the r²SCAN line-up by up to 0.05 eV. Relaxed in the DFT code's r²SCAN, eleven alloys' lattice constants lay from 0.1% below to 0.8% above the interpolated ones, so an alloy's strains can be out by that much. Two B cations in equal amounts are in rock-salt order, whose gap may be far from a random alloy's. The layers share an AO plane at one interface and a BO₂ plane at the other, and the barriers are the mean of the two. Those planes leave no charge even where the cations' valences differ, so any electron gas is left out.", "definitions": "The barrier for electrons is the second layer's conduction edge less the first's, and that for holes is the first's valence edge less the second's. Of the four methods, the last is the result, and the only one that the check against measurements speaks of. The substrate only sets the lattice in the plane. Strain is positive under tension, against a lattice that in an alloy is interpolated linearly between calculated ones.", "barriers_from_the_first_layer_into_the_second_eV": {"r²SCAN": {"electrons": -0.436, "holes": 0.005}, "HSE06": {"electrons": 0.079, "holes": -0.042}, "dielectric-dependent hybrid": {"electrons": -0.03, "holes": -0.198}, "that hybrid with spin–orbit coupling": {"electrons": -0.025, "holes": -0.198}}, "calculated_alignment": "between straddling and staggered, as one barrier is under 0.1 eV", "layers": [{"material": "La₀.₅Y₀.₅Al₀.₇₅In₀.₂₅O₃", "is_an_ordered_model_of_an_alloy": true, "strains_along_the_cell_vectors_in_the_plane_percent": [1.42, 1.42], "principal_strains_in_the_plane_percent": [1.42, 1.42], "strain_along_the_growth_percent": -0.04, "mean_bonds_A": {"In–O": 2.126, "Al–O": 1.946}, "mean_B_O_B_angles_degrees": {"in the plane": 153.0, "across the plane": 151.5}, "electronic_permittivity_r2scan": 4.14, "share_of_exact_exchange": 0.242, "orbitals_of_the_edges_r2scan": {"valence": {"O 2p": 0.935, "In 4d": 0.005, "La 5p": 0.011, "La 5d": 0.03, "La 4f": 0.005, "Y 4d": 0.008}, "conduction": {"O 2s": 0.151, "O 2p": 0.098, "In 5s": 0.132, "Al 3s": 0.045, "La 5s": 0.006, "La 6s": 0.064, "La 5d": 0.172, "La 4f": 0.194, "Y 5s": 0.043, "Y 4d": 0.09}}, "gap_eV": {"r²SCAN": 5.311, "HSE06": 6.305, "dielectric-dependent hybrid": 6.973, "that hybrid with spin–orbit coupling": 6.973}, "structure_before_relaxing_A": {"symbols": ["O", "O", "O", "O", "O", "O", "O", "O", "O", "O", "O", "O", "In", "Al", "Al", "Al", "La", "Y", "La", "Y"], "cell": [[5.492, 0.0, 0.0], [0.0, 5.492, 0.0], [0.0, 0.0, 7.594389]], "positions": [[1.2357, 1.5103, -0.189834], [3.9817, 1.2357, 0.189834], [1.5103, 4.2563, -0.189834], [4.2563, 3.9817, 0.189834], [0.274637, 0.0, 1.898597], [2.471363, 2.746, 1.898597], [1.2357, 1.5103, 3.987029], [3.9817, 1.2357, 3.60736], [1.5103, 4.2563, 3.987029], [4.2563, 3.9817, 3.60736], [-0.274637, 0.0, 5.695792], [3.020637, 2.746, 5.695792], [0.0, 0.0, 0.0], [2.746, 2.746, 0.0], [0.0, 0.0, 3.797194], [2.746, 2.746, 3.797194], [2.746, 0.0, 1.898597], [0.0, 2.746, 1.898597], [2.746, 0.0, 5.695792], [0.0, 2.746, 5.695792]]}, "structure_after_relaxing_A": {"symbols": ["O", "O", "O", "O", "O", "O", "O", "O", "O", "O", "O", "O", "In", "Al", "Al", "Al", "La", "Y", "La", "Y"], "cell": [[5.492, 0.0, 0.0], [0.0, 5.492, 0.0], [-0.078334, 0.048756, 7.656168]], "positions": [[1.099974, 1.791369, 7.235594], [3.758602, 1.1987, 0.297846], [1.655064, 4.342056, 7.358322], [4.313692, 3.749387, 0.420574], [0.370202, 0.238624, 2.057095], [2.207541, 2.793053, 1.954562], [1.139078, 1.61025, 4.189673], [3.938424, 1.262342, 3.550402], [1.475242, 4.278414, 4.105766], [4.274588, 3.930506, 3.466495], [5.043464, -0.189867, 5.599073], [3.206125, 2.747703, 5.701606], [0.0, 0.0, 0.0], [2.746, 2.746, 0.0], [-0.039167, 0.024378, 3.828084], [2.706833, 2.770378, 3.828084], [2.761501, -0.192525, 1.952935], [-0.068579, 2.531538, 2.011006], [2.652165, 0.241281, 5.703233], [-0.009755, 3.009219, 5.645162]]}}, {"material": "LaGa₀.₅Sc₀.₅O₃", "is_an_ordered_model_of_an_alloy": true, "strains_along_the_cell_vectors_in_the_plane_percent": [-2.29, -2.29], "principal_strains_in_the_plane_percent": [-2.29, -2.29], "strain_along_the_growth_percent": 2.25, "mean_bonds_A": {"Ga–O": 1.979, "Sc–O": 2.067}, "mean_B_O_B_angles_degrees": {"in the plane": 153.3, "across the plane": 155.8}, "electronic_permittivity_r2scan": 4.64, "share_of_exact_exchange": 0.216, "orbitals_of_the_edges_r2scan": {"valence": {"O 2p": 0.95, "Ga 3d": 0.01, "La 5p": 0.02, "La 5d": 0.014}, "conduction": {"O 2s": 0.009, "O 2p": 0.024, "Sc 3d": 0.284, "La 5d": 0.193, "La 4f": 0.485}}, "gap_eV": {"r²SCAN": 4.879, "HSE06": 6.342, "dielectric-dependent hybrid": 6.745, "that hybrid with spin–orbit coupling": 6.75}, "structure_before_relaxing_A": {"symbols": ["O", "O", "O", "O", "O", "O", "O", "O", "O", "O", "O", "O", "Ga", "Sc", "Sc", "Ga", "La", "La", "La", "La"], "cell": [[5.492, 0.0, 0.0], [0.0, 5.492, 0.0], [0.0, 0.0, 8.060506]], "positions": [[1.2357, 1.5103, -0.20152], [3.9817, 1.2357, 0.20152], [1.5103, 4.2563, -0.20152], [4.2563, 3.9817, 0.20152], [0.27459, 0.0, 2.015127], [2.47141, 2.746, 2.015127], [1.2357, 1.5103, 4.231773], [3.9817, 1.2357, 3.828733], [1.5103, 4.2563, 4.231773], [4.2563, 3.9817, 3.828733], [-0.27459, 0.0, 6.04538], [3.02059, 2.746, 6.04538], [0.0, 0.0, 0.0], [2.746, 2.746, 0.0], [0.0, 0.0, 4.030253], [2.746, 2.746, 4.030253], [2.746, 0.0, 2.015127], [0.0, 2.746, 2.015127], [2.746, 0.0, 6.04538], [0.0, 2.746, 6.04538]]}, "structure_after_relaxing_A": {"symbols": ["O", "O", "O", "O", "O", "O", "O", "O", "O", "O", "O", "O", "Ga", "Sc", "Sc", "Ga", "La", "La", "La", "La"], "cell": [[5.492, 0.0, 0.0], [0.0, 5.492, 0.0], [0.057685, 0.0, 8.127458]], "positions": [[1.172306, 1.557187, 7.785581], [3.950485, 1.124975, 0.350055], [1.5992, 4.367025, 7.777403], [4.377379, 3.934813, 0.341878], [0.441802, 0.077958, 2.001232], [2.33304, 2.823958, 2.062497], [1.233327, 1.621025, 4.413784], [3.889464, 1.188813, 3.721851], [1.660221, 4.303187, 4.405607], [4.316358, 3.870975, 3.713674], [5.107883, -0.077958, 6.126227], [3.216644, 2.668042, 6.064961], [-0.0, 0.0, -0.0], [2.746, 2.746, 0.0], [0.028842, 0.0, 4.063729], [2.774842, 2.746, 4.063729], [2.80931, -0.166318, 2.043015], [-0.034468, 2.579682, 2.020714], [2.740375, 0.166318, 6.084443], [0.092152, 2.912318, 6.106745]]}}], "superlattice": {"thicknesses_A": {"La₀.₅Y₀.₅Al₀.₇₅In₀.₂₅O₃": 21.1, "LaGa₀.₅Sc₀.₅O₃": 26.4}, "atoms_held": [1, 3, 6, 8, 11, 14, 17, 20, 23, 26, 29, 31, 34, 36, 39, 42, 45, 48, 51, 53, 56, 59, 63, 66, 70, 73, 76, 79, 82, 85, 89, 92, 95, 98, 102, 105, 108, 111, 115, 118], "structure_before_relaxing_A": {"symbols": ["O", "O", "O", "O", "O", "O", "O", "O", "O", "O", "O", "O", "O", "O", "O", "O", "O", "O", "O", "O", "O", "O", "O", "O", "O", "O", "O", "O", "O", "O", "O", "O", "O", "In", "In", "In", "Al", "Al", "Al", "Al", "Al", "Al", "Al", "Al", "La", "La", "La", "Y", "Y", "Y", "La", "La", "Y", "Y", "Y", "O", "O", "O", "O", "O", "O", "O", "O", "O", "O", "O", "O", "O", "O", "O", "O", "O", "O", "O", "O", "O", "O", "O", "O", "O", "O", "O", "O", "O", "O", "O", "O", "O", "O", "O", "O", "O", "O", "O", "Ga", "Ga", "Ga", "Sc", "Sc", "Sc", "Sc", "Sc", "Sc", "Sc", "Ga", "Ga", "Ga", "La", "La", "La", "La", "La", "La", "La", "La", "La", "La", "La", "La", "La"], "cell": [[5.492, 0.0, 0.0], [0.0, 5.492, 0.0], [-0.027942, 0.134079, 47.468701]], "positions": [[1.150366, 1.876692, 47.048127], [1.099974, 1.791369, 7.235594], [1.02164, 1.840125, 14.891762], [3.680268, 1.247456, 7.954014], [3.601934, 1.296212, 15.610182], [1.705456, 4.427379, 47.170855], [1.655064, 4.342056, 7.358322], [1.57673, 4.390812, 15.01449], [4.235358, 3.798143, 8.076742], [4.157024, 3.846899, 15.73291], [0.370202, 0.238624, 2.057095], [0.291868, 0.28738, 9.713263], [0.213534, 0.336136, 17.369431], [2.207541, 2.793053, 1.954562], [2.129207, 2.841809, 9.61073], [2.050873, 2.890565, 17.266898], [1.139078, 1.61025, 4.189673], [1.060744, 1.659006, 11.845841], [0.98241, 1.707762, 19.502009], [3.938424, 1.262342, 3.550402], [3.86009, 1.311098, 11.20657], [3.781756, 1.359854, 18.862738], [1.475242, 4.278414, 4.105766], [1.396908, 4.32717, 11.761934], [1.318574, 4.375926, 19.418102], [4.274588, 3.930506, 3.466495], [4.196254, 3.979262, 11.122663], [4.11792, 4.028018, 18.778831], [5.043464, 5.302133, 5.599073], [4.96513, 5.350889, 13.255241], [3.206125, 2.747703, 5.701606], [3.127791, 2.796459, 13.357774], [3.049457, 2.845215, 21.013942], [-0.0, -0.0, 0.0], [5.413666, 0.048756, 7.656168], [5.335332, 0.097512, 15.312336], [2.667666, 2.794756, 7.656168], [2.589332, 2.843512, 15.312336], [5.452833, 0.024378, 3.828084], [5.374499, 0.073134, 11.484252], [5.296165, 0.12189, 19.14042], [2.706833, 2.770378, 3.828084], [2.628499, 2.819134, 11.484252], [2.550165, 2.86789, 19.14042], [2.761501, 5.299475, 1.952935], [2.683167, 5.348231, 9.609103], [2.604833, 5.396987, 17.265271], [5.423421, 2.531538, 2.011006], [5.345087, 2.580294, 9.667174], [5.266753, 2.62905, 17.323342], [2.652165, 0.241281, 5.703233], [2.573831, 0.290037, 13.359401], [5.482245, 3.009219, 5.645162], [5.403911, 3.057975, 13.30133], [5.325577, 3.106731, 20.957498], [0.913624, 1.691266, 22.744449], [0.971309, 1.691266, 30.871907], [1.028994, 1.691266, 38.999365], [3.749488, 1.259054, 23.436381], [3.807173, 1.259054, 31.563839], [3.864858, 1.259054, 39.691297], [3.950485, 1.124975, 0.350055], [1.340518, 4.501104, 22.736271], [1.398203, 4.501104, 30.863729], [1.455888, 4.501104, 38.991187], [4.176382, 4.068892, 23.428204], [4.234067, 4.068892, 31.555662], [4.291752, 4.068892, 39.68312], [4.377379, 3.934813, 0.341878], [0.240805, 0.212037, 25.087558], [0.29849, 0.212037, 33.215016], [0.356175, 0.212037, 41.342474], [2.132043, 2.958037, 25.148823], [2.189728, 2.958037, 33.276281], [2.247413, 2.958037, 41.403739], [1.03233, 1.755104, 27.50011], [1.090015, 1.755104, 35.627568], [1.1477, 1.755104, 43.755026], [3.688467, 1.322892, 26.808177], [3.746152, 1.322892, 34.935635], [3.803837, 1.322892, 43.063093], [1.459224, 4.437266, 27.491933], [1.516909, 4.437266, 35.619391], [1.574594, 4.437266, 43.746849], [4.115361, 4.005054, 26.8], [4.173046, 4.005054, 34.927458], [4.230731, 4.005054, 43.054916], [4.849201, 5.548121, 21.085095], [4.906886, 5.548121, 29.212553], [4.964571, 5.548121, 37.340011], [5.022256, 5.548121, 45.467469], [3.015647, 2.802121, 29.151287], [3.073332, 2.802121, 37.278745], [3.131017, 2.802121, 45.406203], [5.291003, 0.134079, 23.086326], [5.348688, 0.134079, 31.213784], [5.406373, 0.134079, 39.341242], [2.545003, 2.880079, 23.086326], [2.602688, 2.880079, 31.213784], [2.660373, 2.880079, 39.341242], [2.746, 2.746, -0.0], [5.319845, 0.134079, 27.150055], [5.37753, 0.134079, 35.277513], [5.435215, 0.134079, 43.404971], [2.573845, 2.880079, 27.150055], [2.63153, 2.880079, 35.277513], [2.689215, 2.880079, 43.404971], [2.608313, 5.459761, 25.129341], [2.665998, 5.459761, 33.256799], [2.723683, 5.459761, 41.384257], [5.256535, 2.713761, 25.10704], [5.31422, 2.713761, 33.234498], [5.371905, 2.713761, 41.361956], [2.481693, 0.300397, 21.043311], [2.539378, 0.300397, 29.170769], [2.597063, 0.300397, 37.298227], [2.654748, 0.300397, 45.425685], [5.383155, 3.046397, 29.193071], [5.44084, 3.046397, 37.320529], [0.006525, 3.046397, 45.447987]]}, "structure_after_relaxing_A": {"symbols": ["O", "O", "O", "O", "O", "O", "O", "O", "O", "O", "O", "O", "O", "O", "O", "O", "O", "O", "O", "O", "O", "O", "O", "O", "O", "O", "O", "O", "O", "O", "O", "O", "O", "In", "In", "In", "Al", "Al", "Al", "Al", "Al", "Al", "Al", "Al", "La", "La", "La", "Y", "Y", "Y", "La", "La", "Y", "Y", "Y", "O", "O", "O", "O", "O", "O", "O", "O", "O", "O", "O", "O", "O", "O", "O", "O", "O", "O", "O", "O", "O", "O", "O", "O", "O", "O", "O", "O", "O", "O", "O", "O", "O", "O", "O", "O", "O", "O", "O", "Ga", "Ga", "Ga", "Sc", "Sc", "Sc", "Sc", "Sc", "Sc", "Sc", "Ga", "Ga", "Ga", "La", "La", "La", "La", "La", "La", "La", "La", "La", "La", "La", "La", "La"], "cell": [[5.492, 0.0, 0.0], [0.0, 5.492, 0.0], [-0.027942, 0.134079, 47.468701]], "positions": [[1.034901, 1.830506, 47.023356], [1.099974, 1.791369, 7.235594], [1.021387, 1.83558, 14.893958], [3.680268, 1.247456, 7.954014], [3.594702, 1.294784, 15.626957], [1.716222, 4.57772, 47.069867], [1.655064, 4.342056, 7.358322], [1.572031, 4.388404, 15.02109], [4.235358, 3.798143, 8.076742], [4.148174, 3.846894, 15.758784], [0.377634, 0.244075, 2.093332], [0.291868, 0.28738, 9.713263], [0.207523, 0.335656, 17.405826], [2.186227, 2.812005, 2.053898], [2.129207, 2.841809, 9.61073], [2.035855, 2.892783, 17.296633], [1.125769, 1.612124, 4.237407], [1.060744, 1.659006, 11.845841], [0.965726, 1.712008, 19.547736], [3.927124, 1.268316, 3.584493], [3.86009, 1.311098, 11.20657], [3.763231, 1.346771, 18.881541], [1.44936, 4.275212, 4.159159], [1.396908, 4.32717, 11.761934], [1.303694, 4.380308, 19.474282], [4.255213, 3.940795, 3.519974], [4.196254, 3.979262, 11.122663], [4.110301, 4.033707, 18.826012], [5.026081, 5.30842, 5.622451], [4.96513, 5.350889, 13.255241], [3.199163, 2.752656, 5.73149], [3.127791, 2.796459, 13.357774], [3.042188, 2.831025, 20.988546], [-0.024287, -0.035052, -0.013067], [5.413666, 0.048756, 7.656168], [5.3325, 0.097268, 15.332619], [2.667666, 2.794756, 7.656168], [2.584115, 2.842019, 15.320911], [5.444451, 0.014193, 3.858832], [5.374499, 0.073134, 11.484252], [5.284049, 0.141482, 19.205373], [2.697866, 2.784559, 3.890281], [2.628499, 2.819134, 11.484252], [2.533114, 2.846931, 19.155402], [2.749777, 5.313486, 1.991455], [2.683167, 5.348231, 9.609103], [2.598528, 5.392456, 17.290324], [5.440083, 2.51763, 2.124058], [5.345087, 2.580294, 9.667174], [5.249559, 2.629157, 17.363979], [2.647885, 0.243113, 5.72073], [2.573831, 0.290037, 13.359401], [5.473028, 3.016826, 5.687752], [5.403911, 3.057975, 13.30133], [5.316611, 3.144406, 21.020447], [0.816575, 1.765129, 22.616953], [0.971309, 1.691266, 30.871907], [1.035864, 1.686846, 38.975066], [3.68086, 1.213914, 23.365975], [3.807173, 1.259054, 31.563839], [3.868924, 1.262834, 39.654191], [3.727144, 1.027596, 0.280723], [1.317401, 4.504089, 22.712598], [1.398203, 4.501104, 30.863729], [1.452873, 4.494311, 38.972058], [4.170982, 4.056979, 23.353992], [4.234067, 4.068892, 31.555662], [4.285897, 4.072625, 39.647779], [4.467839, 3.696232, 0.507152], [0.227046, 0.241858, 25.032788], [0.29849, 0.212037, 33.215016], [0.359468, 0.210221, 41.277876], [2.123623, 2.943898, 25.098742], [2.189728, 2.958037, 33.276281], [2.246944, 2.949429, 41.358048], [1.030543, 1.754073, 27.484944], [1.090015, 1.755104, 35.627568], [1.161095, 1.743671, 43.677362], [3.680159, 1.319586, 26.780642], [3.746152, 1.322892, 34.935635], [3.823763, 1.339947, 42.997222], [1.460279, 4.439918, 27.455269], [1.516909, 4.437266, 35.619391], [1.572473, 4.430902, 43.659732], [4.11328, 4.003003, 26.75162], [4.173046, 4.005054, 34.927458], [4.223378, 4.01601, 42.955876], [4.874008, 5.43106, 21.014418], [4.905043, 5.543224, 29.190101], [4.964571, 5.548121, 37.340011], [4.996927, 5.487654, 45.335306], [3.015718, 2.805155, 29.136613], [3.073332, 2.802121, 37.278745], [3.157834, 2.80947, 45.34564], [5.275639, 0.152747, 23.014308], [5.348688, 0.134079, 31.213784], [5.406388, 0.133668, 39.309979], [2.524259, 2.879663, 23.017391], [2.602688, 2.880079, 31.213784], [2.662237, 2.879256, 39.316675], [2.73766, 2.740231, -0.009154], [5.314452, 0.138679, 27.117522], [5.37753, 0.134079, 35.277513], [5.437636, 0.126022, 43.311833], [2.570487, 2.875755, 27.11919], [2.63153, 2.880079, 35.277513], [2.698413, 2.889559, 43.33892], [2.600839, 5.444282, 25.10522], [2.665998, 5.459761, 33.256799], [2.724691, 5.461126, 41.332252], [5.243975, 2.718844, 25.035268], [5.31422, 2.713761, 33.234498], [5.38005, 2.713809, 41.303842], [2.492761, 0.290793, 21.066636], [2.53405, 0.299544, 29.155486], [2.597063, 0.300397, 37.298227], [2.649589, 0.344144, 45.324626], [5.38367, 3.045556, 29.17828], [5.44084, 3.046397, 37.320529], [0.009927, 3.041524, 45.334385]]}}, "run_times": ["r²SCAN relaxation of a strained layer in the DFT code, 4 runs (20 atoms): 48 to 121 s each on 16 vCPUs (Intel Xeon).", "r²SCAN bands and permittivity of a strained layer in the DFT code, 2 runs (20 atoms): 90 to 109 s each on 16 vCPUs (AMD EPYC, Intel Xeon).", "r²SCAN, HSE06, dielectric-dependent hybrid and spin–orbit levels of a strained layer in the DFT code, 2 runs (20 atoms): 120 to 194 s each on 16 vCPUs (AMD EPYC, Intel Xeon).", "r²SCAN relaxation of the superlattice (120 atoms): 239 s on 16 vCPUs (AMD EPYC)."]}